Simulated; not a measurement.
{"fragment": "TaF", "formula": "TaF", "covered_by": "C*, 13 in the cell, or 9.3 a nm²", "face": "Al₃Ta(110)", "about": "Part of a network of reactions for the thermal atomic layer deposition of Al3Ta on itself. The slab was cut from the crystal at rev-vdW-DF2's lattice (a = 3.846, c = 8.550 Å), and is 8.1 Å thick, with its lowest 57% of atoms held and Al outermost. In rev-vdW-DF2 it had the lowest surface energy of 23 endings of 9 low-index faces that aren't polar, each in its smallest cell, at chemical potentials midway between those of the film's equilibria with its two neighbouring solids. In rev-vdW-DF2's tests of this slab with Cl, CO and an adatom, a finer k-mesh than the energies' moved an energy of adsorption by up to 0.01 eV (0.7%), a wider cell (where the site was the same) by 0.01 eV (0.6%), and more held layers by 0.04 eV (2.3%), where the percentages are of those energies' mean size.", "method": "Plane-wave PAW DFT in our DFT code. rev-vdW-DF2 made the structures and vibrations, from starts that learned potentials proposed, and r²SCAN+rVV10, optB88-vdW and RPBE are single points on those structures. optB88-vdW is close kin to rev-vdW-DF2, so their agreement shows little. RPBE has no dispersion, so it binds large fragments too weakly, to the slab and to each other. A star marks what is adsorbed. Energies are electronic, with no zero-point energy unless they say so. PET-MAD ran with D3 dispersion. The slab is Al66Ta18, with its lowest 48 atoms held, in a cell of 1.40 nm² by 25 Å, with a dipole correction. Its k-mesh is 2×2 shifted for structures and 3×3 for energies, which are extrapolated from a Gaussian smearing of 0.2 eV. Each energy had a search for lower electronic states. rev-vdW-DF2's also tested for a magnet, and the other methods have spin only where it found one. In a bond or a structure the slab's atoms are marked (s) and the layer's (l), and z is from the slab's highest atom under the layer alone. Atoms count as bonded within 1.22 times the sum of their covalent radii plus 0.1 Å, and hollows of different stacking aren't told apart. Wavenumbers are with the slab held still, so by the reduced mass the stretch of a bond to one of its atoms is too low, by up to about half where that atom is much the lighter. The layer is held still too, so the stretch of a heavy atom's bond to one of its light atoms can be several times too low. The layer's copies are spectators, and whatever the equation names is added to them. Every structure has that same count, which stay whole on the slab but are arranged anew, and its energy is taken against the layer alone, as its own search arranged it, which needn't be the lowest way. What is added can squeeze the spectators into the rest of a small cell, which can cost more than on a wide face at this coverage. Only a metal atom that is added, bare or in a complex, may bond to spectators, and not if one of its ligands is their like. Any other bond to one counts as another species, and so as another step. Whether such a layer would form, or last at a process's temperature, isn't tested here.", "the_layer_alone_in_rev-vdW-DF2": {"copies_by_their_bonds": {"C to 4 Al and 1 Ta": 7, "C to 3 Al and 1 Ta": 4, "C to 5 Al and 2 Ta": 1, "C to 4 Al and 2 Ta": 1}, "copies_under_a_slab_atom": 6, "it_rebuilds_the_face": "It moves atoms of the slab by up to about 1.7 Å."}, "known_errors": ["Against 9 binding energies of H, O and small molecules on Ru, Rh and Ir, derived from measurements, the mean absolute error was 0.33 eV (29% of the mean size) in rev-vdW-DF2, 0.49 (43%) in r²SCAN+rVV10, 0.33 (29%) in optB88-vdW and 0.29 (25%) in RPBE. In rev-vdW-DF2, all of them were too strong. RPBE's error is mostly that of NH₃ and two alkanes, which it binds too weakly or not at all. In rev-vdW-DF2, 7 differences between them of over 0.2 eV (0.61 on average) were 25% off, and 100% had the right sign. So rev-vdW-DF2 missed our pass mark (0.2 eV and 25%, with differences under 50% off and 85% right in sign). Trends between faces are barely tested. No measured case had a halogen, a precursor or a large ligand, or was on Mo or a compound.", "In all 26 whole reactions that were checked against tabulated enthalpies (of metal halides, carbonyls and RuO₄), all four methods put the way from the gaseous precursor to the film too far uphill, by a mean 1.6 to 1.9 eV a molecule (47% to 57% of the mean size). Their spread doesn't show this error, and how it's shared among the steps is unknown.", "That check is of clean faces. Among spectators only two values were checked, water's binding among O on Ru and CO's barrier to burning among O on Rh (with 0.44 of a layer, against the measured 0.5), and the mean absolute error was 0.18 eV (20% of the mean size) in rev-vdW-DF2, 0.33 (37%) in r²SCAN+rVV10, 0.18 (21%) in optB88-vdW and 0.27 (30%) in RPBE. These are too few for a pass.", "A lower arrangement may exist. A fragment that is no step's reactant has seldom had such a start.", "Of 161 random states and tops on covered faces, a search twice as long from another seed found one lower by over 0.1 eV for 29 (18%), by 1.12 eV at most, and only a higher one for 25. It found one for 1 of the 2 that had none.", "In 14 random cases with no spin in the narrower cells, VASP's r²SCAN+rVV10 gave the saddles' heights over their two ends within 0.008 eV of this program's on average (1.0% of their mean size), and 0.04 eV at worst."], "search": "The learned potential PET-MAD relaxed 124 starts, and then 64 changes to the lowest. Some were set aside, as two spectators came within bonding distance (65 starts); one of the slab's atoms left its site (2 starts); it broke up (1 start). Another learned potential relaxed the lowest again. DFT relaxed 5 of the proposed structures.", "reaction": "Ta(solid) + HF(g) → TaF* + 0.5 H2(g)", "its_energy_eV": {"covered": {"rev-vdW-DF2": -2.35, "r²SCAN+rVV10": -2.48, "optB88-vdW": -2.47, "RPBE": -2.44, "range": "0.13 eV, 5% of their mean size (0.13 eV without RPBE)", "signs": "agree"}, "clean": {"rev-vdW-DF2": -0.13, "r²SCAN+rVV10": -0.22, "optB88-vdW": -0.27, "RPBE": -0.24}}, "rise_from_the_clean_face_eV": {"rev-vdW-DF2": -2.22, "r²SCAN+rVV10": -2.26, "optB88-vdW": -2.2, "RPBE": -2.19, "range": "0.07 eV, 3% of their mean size (0.06 eV without RPBE)", "signs": "agree"}, "in_rev-vdW-DF2": {"bonded": "Ta to 2 Al and 1 Ta; Ta to a spectator's C (×3)", "bonded_on_the_clean_face": "Ta to 5 Al", "bonds_to_the_slab_Å": {"Ta1–Al(s)": [2.82, 3.24], "Ta1–Ta(s)": [2.9]}, "own_bonds_Å": {"Ta1–F2": 1.91}, "bader_charge_e": "not given, as its basins were doubtful", "work_function_eV": {"the_layer_alone": 4.01, "with_it": 4.45}, "wavenumbers_cm-1": "88 96 171 193 207 608", "to_the_nearest_spectators_Å": ["Ta1–C(l) 1.99", "Ta1–C(l) 2.04", "Ta1–C(l) 2.09"], "structure_Å": "Ta1 0.00 0.00 0.30; F2 0.13 -0.06 2.21; Ta(s) -0.38 -0.02 -2.57; Al(s) 0.40 -2.36 -1.18; Al(s) 0.58 2.71 -1.39; C(l) -1.18 -1.37 -0.52; C(l) -0.84 1.60 -0.65; C(l) 1.51 -0.63 -0.99"}, "notes_on_the_results": {"doubts": ["TaF*, with the layer, moves an atom of the slab by about 1.83 Å, so it doesn't simply lie on the face as that was cut.", "In rev-vdW-DF2 1 of 5 starts of TaF* didn't stay as they were. The lowest of those moved an atom of the surface by 2.4 Å, 0.24 eV above the given state."]}, "run_times": ["a search for a fragment's layers with the learned potential PET-MAD (102 atoms): 2,537 s on 16 vCPUs (AMD EPYC).", "anneals by molecular dynamics, and relaxations with a learned potential, and not DFT (97 atoms): 112 s on one shared H100.", "relaxations with a learned potential, and not DFT, 2 runs (97 to 99 atoms): 2 s each on one shared H100.", "rev-vdW-DF2 relaxation of a slab in our DFT code, 10 runs (97 to 99 atoms): 92 to 529 s each on 16 vCPUs (AMD EPYC, Intel Xeon).", "rev-vdW-DF2 single point on a slab in our DFT code, with a search for lower electronic states, 6 runs (97 to 99 atoms): 45 to 478 s each on 16 vCPUs (AMD EPYC, Intel Xeon).", "a search for a fragment's poses with the learned potential PET-MAD (86 atoms): 239 s on 16 vCPUs (Intel Xeon).", "a search for a fragment's poses among spectators with the learned potential PET-MAD (99 atoms): 874 s on 16 vCPUs (Intel Xeon).", "r²SCAN+rVV10 single point on a slab in our DFT code, with a search for lower electronic states, 3 runs (97 to 99 atoms): 138 to 350 s each on 16 vCPUs (AMD EPYC, Intel Xeon).", "optB88-vdW single point on a slab in our DFT code, with a search for lower electronic states, 3 runs (97 to 99 atoms): 42 to 60 s each on 16 vCPUs (AMD EPYC, Intel Xeon).", "RPBE single point on a slab in our DFT code, with a search for lower electronic states, 3 runs (97 to 99 atoms): 43 to 91 s each on 16 vCPUs (AMD EPYC, Intel Xeon).", "rev-vdW-DF2 force constants of an adsorbate by finite differences in our DFT code (99 atoms): 361 s on 16 vCPUs (Intel Xeon)."]}